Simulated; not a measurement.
{"formula": "MgV2O6", "space_group": "C2/m", "property": "electric field gradients and quadrupole couplings", "method": {"name": "r²SCAN", "program": "dft", "known_error": "In our tests on 74 crystals, 83 quadrupole couplings of various elements lay typically 10% from the measured ones, and within 25% four times in five, though small ones can be far off."}, "notes": ["The gradients are for atoms at rest. Vzz is the tensor's principal value of largest size. A coupling is the size of eQVzz/h, for the isotope's tabulated quadrupole moment Q (Stone, IAEA, INDC(NDS)-0833, 2021). A site's number counts its element's sites in the structure's order.", "The remaining notes are on the crystal's structure and ground state.", "A real form can lie above another if it is made at high pressure or temperature. DFT can also misrank two forms, as r²SCAN puts rutile above anatase, and hcp Co above bcc.", "In our tests on thirteen oxides of pentavalent V, the gap in r²SCAN was from 13% narrower than the measured one to 30% wider, and more often wider."], "caution": "The crystal's structure or ground state is in some doubt; see the notes after the results.", "values": {"sites": {"Mg": {"Vzz_1e21_V_per_m2": -1.88, "asymmetry": 0.78, "isotope": "25Mg", "quadrupole_coupling_size_MHz": 9.04, "highest_NQR_line_MHz": 2.48}, "V": {"Vzz_1e21_V_per_m2": 5.59, "asymmetry": 0.34, "Vzz_axis": "at 82° to its shortest bond (to O)", "isotope": "51V", "quadrupole_coupling_size_MHz": 7.03, "highest_NQR_line_MHz": 1.49}, "O1": {"Vzz_1e21_V_per_m2": -2.0, "asymmetry": 0.75, "isotope": "17O", "quadrupole_coupling_size_MHz": 1.24, "highest_NQR_line_MHz": 0.341}, "O2": {"Vzz_1e21_V_per_m2": 5.07, "asymmetry": 0.41, "isotope": "17O", "quadrupole_coupling_size_MHz": 3.14, "highest_NQR_line_MHz": 0.913}, "O3": {"Vzz_1e21_V_per_m2": -3.12, "asymmetry": 0.06, "isotope": "17O", "quadrupole_coupling_size_MHz": 1.93, "highest_NQR_line_MHz": 0.578}}}, "structure": {"cell": {"a": 9.327, "b": 3.439, "c": 6.785, "beta": 111.56}, "sites": [["Mg", "2a", 0, 0, 0], ["V", "4i", 0.1953, 0, 0.6597], ["O", "4i", 0.0418, 0, 0.7268], ["O", "4i", 0.3084, 0, 0.4363], ["O", "4i", 0.3489, 0, 0.8853]], "relaxed_in": "r²SCAN", "starting_structure": "a calculated one from the Open Quantum Materials Database"}, "ground_state": {"method": "r²SCAN", "program": "dft", "energy_above_hull_meV_per_atom": 13, "magnetic_order": "none"}, "notes_on_the_results": {"notes": ["By Löwdin's projections, V's d orbitals hold 3.21 electrons, and dxy + dx²−y² − (dxz + dyz)/2 − dz² is +0.05, with z along the axis of Vzz. These counts move charge from anions to cations, so they compare only between sites with like neighbours, and to about 0.03 electron. A positive imbalance makes Vzz more positive, but uneven p orbitals, which aren't counted, often outweigh it.", "The remaining notes are on the crystal's structure and ground state.", "The crystal's relaxation began in space group P-1 with 9 atoms in the primitive cell, and ended within 0.03 Å of the higher symmetry of space group C2/m.", "The crystal lies 13 meV per atom above another structure of this formula, one built by analogy with a form of NiV₂O₆, in space group C2/c."]}, "run_times": {"this_property": ["r²SCAN single point with electric field gradients (9 atoms, 450 k-points): 11 s on 4 vCPUs (AMD EPYC).", "r²SCAN single point (9 atoms, 450 k-points): 13 s on 4 vCPUs (AMD EPYC).", "Together these used 96 vCPU-seconds."]}}